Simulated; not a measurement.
{"formula": "C12H22N4O10", "space_group": "P-1", "property": "relaxed structure and formation energy", "method": {"name": "r²SCAN+rVV10", "program": "dft", "known_error": "On molecular and organic crystals with hydrogen in our tests, none with a Hubbard U, it put 14 formation energies 0.1 eV per atom below their measured enthalpies, and made volumes 5% too small, on average. Its competing phases and elements may have used any of our builds. Put on one zero, their energies agreed within 0.13 meV per atom in nine of ten, but about one magnetic run in fifty ended in another state."}, "notes": ["The hull is built from a list of measured and predicted phases of these elements, in the same method. Most of those were relaxed by a learned potential and then loosely by DFT, which in a few left the potential's cell as it was.", "The formation energy leaves out zero-point energy, which matters with so much hydrogen, and in our tests those of compounds rich in N–H bonds lay 0.06 to 0.19 eV per atom below their measured enthalpies.", "The cohesive energy is relative to free atoms, and not to free molecules.", "An organic compound can lie far above the hull and still keep, since its bonds change only over high barriers.", "The groups are judged by their atoms' distances, and leave out bonds to metals.", "A label such as C1 counts that element's sites, in the structure's order.", "The formation energy is relative to graphite, H₂ molecules, O₂ molecules and N₂ molecules.", "Our list of phases has no other structure of this formula, so none was compared.", "In a crystal of molecules, the gap in r²SCAN+rVV10 was typically 35 to 45% narrower than by G₀W₀ in our tests."], "structure": {"cell": {"a": 6.624, "b": 7.084, "c": 9.274, "alpha": 89.68, "beta": 101.58, "gamma": 108.93}, "sites": [["C", "2i", 0.0099, 0.1104, 0.0046], ["C", "2i", 0.0621, 0.7838, 0.5424], ["C", "2i", 0.0687, 0.7258, 0.4042], ["C", "2i", 0.2452, 0.244, 0.0722], ["C", "2i", 0.2617, 0.464, 0.0685], ["C", "2i", 0.2761, 0.3572, 0.5803], ["H", "2i", 0.0358, 0.8452, 0.1075], ["H", "2i", 0.1682, 0.7418, 0.929], ["H", "2i", 0.1913, 0.8607, 0.6337], ["H", "2i", 0.203, 0.7353, 0.3526], ["H", "2i", 0.1909, 0.4237, 0.7788], ["H", "2i", 0.2123, 0.2453, 0.3583], ["H", "2i", 0.3536, 0.2232, 0.0032], ["H", "2i", 0.3665, 0.013, 0.8451], ["H", "2i", 0.3905, 0.0976, 0.2158], ["H", "2i", 0.4518, 0.4129, 0.6126], ["H", "2i", 0.4351, 0.8048, 0.1895], ["O", "2i", 0.1341, 0.8673, 0.9076], ["O", "2i", 0.232, 0.532, 0.9419], ["O", "2i", 0.3146, 0.1983, 0.2179], ["O", "2i", 0.3021, 0.5639, 0.1875], ["O", "2i", 0.4775, 0.0523, 0.7852], ["N", "2i", 0.1437, 0.3613, 0.6698], ["N", "2i", 0.1542, 0.27, 0.4507]], "relaxed_in": "r²SCAN+rVV10", "before_relaxation": {"source": "a measured one from the Crystallography Open Database", "space_group": "P-1", "cell": {"a": 6.918, "b": 7.134, "c": 9.365, "alpha": 92, "beta": 100.56, "gamma": 109.83}, "sites": [["C", "2i", 0.0143, 0.1114, 0.0045], ["C", "2i", 0.0544, 0.7764, 0.5378], ["C", "2i", 0.0588, 0.7202, 0.4002], ["C", "2i", 0.2415, 0.2452, 0.0732], ["C", "2i", 0.2656, 0.4672, 0.0744], ["C", "2i", 0.2698, 0.3596, 0.5841], ["H", "2i", 0.0245, 0.852, 0.0961], ["H", "2i", 0.157, 0.76, 0.9315], ["H", "2i", 0.1724, 0.8401, 0.6148], ["H", "2i", 0.1807, 0.7361, 0.3618], ["H", "2i", 0.182, 0.416, 0.767], ["H", "2i", 0.199, 0.255, 0.375], ["H", "2i", 0.3362, 0.2195, 0.0122], ["H", "2i", 0.373, 0, 0.835], ["H", "2i", 0.382, 0.127, 0.2148], ["H", "2i", 0.419, 0.4085, 0.6084], ["H", "2i", 0.457, 0.84, 0.197], ["O", "2i", 0.1256, 0.8591, 0.9094], ["O", "2i", 0.2323, 0.5298, 0.9504], ["O", "2i", 0.3039, 0.2005, 0.2174], ["O", "2i", 0.3162, 0.5723, 0.1937], ["O", "2i", 0.4723, 0.0327, 0.7865], ["N", "2i", 0.1452, 0.364, 0.6741], ["N", "2i", 0.1523, 0.2755, 0.4543]]}}, "values": {"formation_energy_eV_per_atom": -0.558, "energy_above_hull_meV_per_atom": 164, "cohesive_energy_eV_per_atom": 4.55, "band_gap_eV": 4.74, "gap_is_direct": false, "least_direct_gap_eV": 4.75, "density_g_per_cm3": 1.58, "volume_Å3_per_atom": 8.38, "magnetic_order": "none", "covalent_groups_of_non_metals_per_formula_unit": {"C6H8O8": 1, "C3H5N2": 2, "H2O": 2}, "dimensions_of_bonding": 0, "is_polar": false, "nearest_neighbours_Å": {"H–O": 0.98, "H–N": 1.04, "C–H": 1.08, "C–O": 1.25}, "neighbours": {"C1 and C4": "1 H at 1.10 Å, 1 O at 1.41 to 1.42 Å and 2 C at 1.53 to 1.54 Å", "C2 and C3": "1 H at 1.08 Å, 1 C at 1.36 Å and 1 N at 1.37 Å (C–C–N 107°)", "C5": "2 O at 1.25 and 1.27 Å (125° apart) and 1 C at 1.53 Å", "C6": "1 H at 1.08 Å and 2 N at 1.33 Å (N–C–N 108°)", "H1, H3, H4, H7 and H10": "1 C at 1.08 to 1.10 Å", "H2, H9 and H11": "1 O at 0.99 to 1.00 Å, facing 1 O at 1.58 to 1.67 Å (O–H···O 167 to 177°)", "H5 and H6": "1 N at 1.04 to 1.05 Å, facing 1 O at 1.63 to 1.66 Å (N–H···O 171 to 176°)", "H8": "1 O at 0.98 Å, facing 1 O at 1.76 Å (O–H···O 159°)", "O1 and O3": "1 H at 1.00 Å and 1 C at 1.41 to 1.42 Å", "O2 and O4": "1 C at 1.25 to 1.27 Å", "O5": "2 H at 0.98 and 0.99 Å (109° apart)", "N1 and N2": "1 H at 1.04 to 1.05 Å and 2 C at 1.33 to 1.37 Å (C–N–C 109°)"}, "lowest_mixture_of_other_formulas": [{"formula": "(NH4)4(CO3)(HCO3)2·H2O", "space_group": "Fmm2", "share_of_atoms": 0.385, "formation_energy_eV_per_atom": -0.915, "structure_is_from": "the Materials Project"}, {"formula": "(NH4)2CO3·H2O", "space_group": "Pnma", "share_of_atoms": 0.354, "formation_energy_eV_per_atom": -0.855, "structure_is_from": "OQMD"}, {"formula": "C", "share_of_atoms": 0.198}, {"formula": "H2O", "space_group": "R-3", "share_of_atoms": 0.062, "formation_energy_eV_per_atom": -1.067, "structure_is_from": "the Materials Project"}], "energy_above_that_mixture_meV_per_atom": 164}, "measured": ["Measured at 200 K: a = 6.918 Å, b = 7.134 Å, c = 9.365 Å, α = 92.00°, β = 100.56° and γ = 109.83° (Smith and Wermuth, Acta Crystallographica E, 2010; COD 2227832). The relaxed volume is 5.3% smaller. In the measured cell, the relaxed fractional coordinates put every atom but H within 0.14 Å of its measured place, and every H within 0.25 Å. A measured place of H is often rough, above all where it was found with X-rays, which hardly see H and put it too near the atom that it is bonded to.", "Measured: volume 8.86 Å³/atom (200 K, diffraction)."], "notes_on_the_results": {"notes": ["DFT reaches this structure both by itself and after a learned potential has taken the relaxation's first steps. No distortion of lower symmetry was looked for, except any that an order of spins or orbitals brings, so the crystal may be unstable against one.", "Its volume ends 5% smaller than in the measured structure from which it began. The calculation leaves out thermal and zero-point expansion.", "The strongest bonds, judged by their lengths, form separate C₆H₈O₈, C₃H₅N₂ and H₂O groups, and the shortest contact between those is H–O at 1.58 Å. Between atoms other than H it is O–O at 2.58 Å.", "No moments survive from a start with parallel spins.", "The band gap is indirect, from the zone-boundary point k = (0.5, −0.5, 0) to a point near k = (0.26, −0.56, 0.22). At their nearest, the two edges' k-points lie 0.28 Å⁻¹ apart. The least direct gap lies at a point near k = (0.27, −0.51, 0.25). Here k is in the reciprocal axes of the conventional cell."]}, "run_times": {"relaxation_and_ground_state": ["The learned potential PET-MAD, first guess at the structure, which DFT may not use (48 atoms): 43 s on 4 vCPUs (AMD EPYC).", "r²SCAN+rVV10 single point, 2 runs (48 atoms, 24 k-points, spin-polarised): 12 to 18 s each on 16 vCPUs (AMD EPYC).", "r²SCAN+rVV10 relaxation, 4 runs (48 atoms): from 15 s (120 k-points, 2 steps) to 22 s (24 k-points, 14 steps) on 16 vCPUs (AMD EPYC), summing to 71 s.", "r²SCAN+rVV10 single point with band energies, 2 runs (48 atoms, 24 k-points): 11 s (bands at 61 k-points) and 20 s (bands at 114 k-points) on 16 vCPUs (AMD EPYC).", "Together these used 38 vCPU-minutes."]}}